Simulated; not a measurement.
{"title": "Ligand exchange on a hydrogen-ended face, on Si(100)-(2×1), with one H on each dimer atom: Sn(tBu)(NMe₂)₃ binds at Si–H and loses NMe₂ as HNMe₂", "sort": "ligand exchange on a hydrogen-ended face", "process": "Steps of this sort occur in a precursor's half-cycle of atomic layer deposition. These molecules and this surface are one of many combinations that were calculated for comparison, and need not be a working process.", "equation": "Si–H* + Sn(tBu)(NMe₂)₃ → Si–Sn(tBu)(NMe₂)₂* + HNMe₂", "notation": "A star marks what is bound to the surface. tBu is tert-butyl and NMe₂ is dimethylamido.", "surface": "Si(100)-(2×1), with one H on each dimer atom", "molecules": ["Sn(tBu)(NMe₂)₃, (tert-butyl)tris(dimethylamido)tin", "HNMe₂, dimethylamine"], "series": [{"series": "on several surfaces: Sn(tBu)(NMe₂)₃ binds at X–H and loses NMe₂ as HNMe₂", "what_changes": "the surface", "here": "Si(100)-(2×1), with one H on each dimer atom"}, {"series": "on Si(100)-(2×1), with one H on each dimer atom: a precursor of Sn binds at Si–H and loses NMe₂ as HNMe₂", "what_changes": "the rest of the precursor", "here": "Sn(tBu)(NMe₂)₃"}], "method": {"slab": "The slab was cut from the bulk crystal, with 7 atomic layers and an H-capped back. The lowest 2 layers and their H are held. The cell has r²SCAN+rVV10's own lattice constants. This is the flat monohydride, whereas a wafer that was last cleaned in HF is rougher and richer in H. For this record DFT relaxed all but the 32 held atoms of the slab's 80 (Si₅₆H₂₄), in a periodic cell of 10.87 by 10.87 Å at 90° (1.18 nm²) that is 30 Å high. Any DFT that went into making the slab beforehand, as for its lattice constants, was done in our DFT code, another plane-wave PAW code.", "dft": "Plane-wave PAW DFT in VASP 6.6.1, with a cutoff of 500 eV, a 2×2 mesh of k-points shifted from Γ by 0.5 and 0.5 of a step, Gaussian smearing of 0.01 eV and a dipole correction. Each gas is one molecule in a box, at the same cutoff. The PAW datasets are VASP's C_GW_new, H_GW, N_GW_new, Si and Sn_d, whose projectors are applied in real space on slabs. Structures were converged on r²SCAN+rVV10's own forces, to 0.03 eV/Å unless a doubt says otherwise, by our optimiser, in which a learned potential only chooses the next point. Each energy is then a single point from a fresh start, with its total moment held at a whole number. Where a closed shell on a slab had orbitals that polarise easily, or a narrow gap, a start with opposed moments was tried too, and a triplet if that won, if the gap was narrow or, in r²SCAN+rVV10, if one atom had filled and empty levels close together. A molecule with a small gap was tried at other total moments. Other methods began from r²SCAN+rVV10's moments, and on a slab kept an open shell's total. The lowest state is given, and that search can miss a lower one. The values in HSE06-D3(BJ), rev-vdW-DF2 and RPBE are such single points on r²SCAN+rVV10's structures, and not those methods' own minima or saddles. RPBE has no dispersion term, so can put a state that dispersion binds, as it does a large adsorbed molecule, far too high. Short launches in RPBE start each run, seed its spins, and print the charges of r²SCAN+rVV10's orbitals, which they then hold still. Their energies and forces, of which VASP can warn, aren't used.", "search": "Paths were searched with the potential PET-MAD (PET-MAD-S 1.6, learned from r²SCAN without spin), with D3(BJ) added. From 2 choices of reacting atoms it relaxed 283 poses with the bonds half made, tried to climb from 41 of them to saddles, and drove the bonds from 20 other starts, and found 14 paths, repeats included. A second learned potential made 165 further searches for saddles and relaxed 200 poses of the adsorbed gas. The path that is given began as the second potential's proposal. 6 of the lowest paths were then tried in DFT. The record gives one that runs downhill from the gas if there is one, and otherwise the lowest, preferring those without side reactions. Each saddle has a negative curvature in DFT, and was followed down on both sides. A lower path, or another reaction altogether, may exist. Any barrier between the gas and the path's start wasn't searched for in DFT.", "zero_point_terms": "They are harmonic, from the vibrations of 19 atoms at and around the reacting bonds, with all the others held. Each is for r²SCAN+rVV10's own states, and needn't suit a method whose value is between others. None is given for a value whose free molecule isn't wholly among those atoms. DFT's are from central differences of 0.03 Å, which soften the turning of an X–H, so that a free H₂'s or HF's reads up to about 200i cm⁻¹. "}, "known_errors": ["This sort of step hasn't been checked against measurements. Where 17 of our saddles' energies from the gas were set against experiments, mostly for small molecules on silicon and metals, r²SCAN+rVV10 was off by 0.38 eV on average (70% of their mean size), and too low in 16. On the same structures the error was 0.30 eV (55%) in rev-vdW-DF2, 0.28 eV (51%) in RPBE. These checks, and any counts of repeated searches, are from calculations in our DFT code, another code. On our DFT code's structures for 81 cases, VASP's barriers and energies differed from that code's by a mean 0.016 eV in r²SCAN+rVV10 (1.4% of their mean size), by 0.009 eV or less in HSE06-D3(BJ) and RPBE (under 1%), and by 0.031 eV in rev-vdW-DF2 (3%). In the 38 quickest of 64 cases that were repeated whole, r²SCAN+rVV10's values differed by a median 0.013 eV (1%). But three of those searches ended with another path or site, and had values up to fourfold, or 1.5 eV, apart.", "In 97 random steps of this kind, searched with one potential, a second search with twice the tries found a path more than 0.1 eV lower, or one with no barrier, in 16, where barriers averaged 0.9 eV. Three slower ones hadn't ended, and neither search can find a mechanism that wasn't among its routes.", "In our DFT code, a finer k-mesh moved barriers and reaction energies by under 0.01 eV on average (under 1%), and by 0.17 eV at most.", "Energies are electronic ones, extrapolated to no smearing, with no zero-point, thermal or entropy terms and no spin–orbit coupling. They hold for this slab and coverage, and the slab's size wasn't varied for this case."], "doubts": ["Some of these results are doubtful; see the notes after them."], "reacting_bonds": {"site_and_mechanism": "at a SiH bonded to three Si, with that group's own hydrogen", "bonds_to_form": ["H79–N105", "Sn81–Si55"], "bonds_to_break": ["Si55–H79"], "bonds_free_to_break_or_stay": ["Sn81–N105"]}, "outcome": "Two saddles were found on the path.", "values": [{"quantity": "barrier", "definition": "The energy of saddle 2 less that of the path's start. It's the path's largest rise from a minimum to a later saddle.", "eV": {"r²SCAN+rVV10": 0.43, "HSE06-D3(BJ)": 0.34, "rev-vdW-DF2": 0.37, "RPBE": 0.66}, "agreement": "The slab's 3 methods with dispersion span 0.09 eV, or 21% of r²SCAN+rVV10's value.", "zero_point_term_to_add_eV": {"r²SCAN+rVV10": 0.12}}, {"quantity": "saddle's energy from the gas", "definition": "The energy of saddle 2 less that of the reactants apart. It's negative where the saddle lies below the gas's level.", "eV": {"r²SCAN+rVV10": -0.25, "HSE06-D3(BJ)": -0.43, "rev-vdW-DF2": -0.32, "RPBE": 1.05}, "agreement": "The slab's 3 methods with dispersion agree on the sign, and span 0.18 eV, or 72% of r²SCAN+rVV10's value. RPBE, without dispersion, has the opposite sign to r²SCAN+rVV10."}, {"quantity": "reverse barrier", "definition": "The energy of saddle 2 less that of the path's end. It's the largest such rise on the way back from the path's end.", "eV": {"r²SCAN+rVV10": 0.23, "HSE06-D3(BJ)": 0.16, "rev-vdW-DF2": 0.17, "RPBE": -0.38}, "agreement": "The slab's 3 methods with dispersion span 0.07 eV, or 30% of r²SCAN+rVV10's value. RPBE, without dispersion, has the opposite sign to r²SCAN+rVV10.", "zero_point_term_to_add_eV": {"r²SCAN+rVV10": -0.02}}, {"quantity": "largest rise", "definition": "Each method's own largest rise from one state to a later one, between the reactants and the products, among the states that it calculated. In r²SCAN+rVV10 it's from the path's start to saddle 2.", "eV": {"r²SCAN+rVV10": 0.43, "HSE06-D3(BJ)": 0.34, "rev-vdW-DF2": 0.37, "RPBE": 1.42}, "agreement": "The slab's 3 methods with dispersion span 0.09 eV, or 21% of r²SCAN+rVV10's value.", "zero_point_term_to_add_eV": {"r²SCAN+rVV10": 0.12}}, {"quantity": "adsorption energy", "definition": "The energy of the path's start less that of the reactants apart. It's negative where the gas binds, before it reacts. Only places near the reacting sites were searched.", "eV": {"r²SCAN+rVV10": -0.68, "HSE06-D3(BJ)": -0.78, "rev-vdW-DF2": -0.69, "RPBE": 0.39}, "agreement": "The slab's 3 methods with dispersion agree on the sign, and span 0.10 eV, or 15% of r²SCAN+rVV10's value. RPBE, without dispersion, has the opposite sign to r²SCAN+rVV10."}, {"quantity": "reaction energy", "definition": "The energy of the products apart less that of the reactants apart. It's negative where the step releases energy. The surface after was relaxed from this path's end, and may not be in its lowest form.", "eV": {"r²SCAN+rVV10": -0.84, "HSE06-D3(BJ)": -1.09, "rev-vdW-DF2": -0.88, "RPBE": 0.05}, "agreement": "The slab's 3 methods with dispersion agree on the sign, and span 0.25 eV, or 30% of r²SCAN+rVV10's value. RPBE, without dispersion, has the opposite sign to r²SCAN+rVV10."}, {"quantity": "reaction energy to the lowest product found", "definition": "The same equation's energy, to the lowest product of a separate search over sites and conformers, which a learned potential proposed and DFT relaxed. No path to that product was calculated. This case's series take this value. Its route or site, before it relaxed: at a SiH bonded to three Si, with that group's own hydrogen. In it Si55 is bonded to Si42, Si47, Si54 and Sn81; Sn81 is bonded to N96, N114, C83 and Si55.", "eV": {"r²SCAN+rVV10": -1.08, "HSE06-D3(BJ)": -1.35, "rev-vdW-DF2": -1.12, "RPBE": -0.09}, "agreement": "The slab's 3 methods with dispersion agree on the sign, and span 0.27 eV, or 25% of r²SCAN+rVV10's value. RPBE, without dispersion, has the same sign as r²SCAN+rVV10."}, {"quantity": "reaction energy before anything leaves", "definition": "The energy of the path's end less that of the reactants apart.", "eV": {"r²SCAN+rVV10": -0.48, "HSE06-D3(BJ)": -0.6, "rev-vdW-DF2": -0.5, "RPBE": 1.42}, "agreement": "The slab's 3 methods with dispersion agree on the sign, and span 0.12 eV, or 25% of r²SCAN+rVV10's value. RPBE, without dispersion, has the opposite sign to r²SCAN+rVV10."}, {"quantity": "desorption energy of what leaves", "definition": "The energy of the products apart less that of the path's end. It includes the surface's relaxation afterwards, and no barrier to it was searched for.", "eV": {"r²SCAN+rVV10": -0.36, "HSE06-D3(BJ)": -0.49, "rev-vdW-DF2": -0.38, "RPBE": -1.37}, "agreement": "The slab's 3 methods with dispersion agree on the sign, and span 0.13 eV, or 36% of r²SCAN+rVV10's value. RPBE, without dispersion, has the same sign as r²SCAN+rVV10.", "zero_point_term_to_add_eV": {"r²SCAN+rVV10": -0.07}}], "rate_constants": {"about": "log₁₀ of rates in s⁻¹ over one saddle at one site, by harmonic transition-state theory. Each takes its method's energies, and r²SCAN+rVV10's quantum vibrations of the atoms that the zero-point terms cover, with those under 50 cm⁻¹ raised to that. The spread is that of the methods with dispersion. It isn't the whole error, since tunnelling, other paths, anharmonic motion and the other atoms' entropy are left out. None is given where a barrier is too low for the theory, or from a molecule that the method binds by under 3kT. They haven't been checked against measurements, and aren't rates of growth or etching.", "tables": [{"of": "From the path's start over saddle 2. The molecule can desorb instead, so this doesn't rank gases by how readily they react.", "rates": [{"celsius": 100, "log10_per_second": {"r²SCAN+rVV10": 5.6, "HSE06-D3(BJ)": 6.7, "rev-vdW-DF2": 6.3, "RPBE": null}, "spread_in_decades": 1.1}, {"celsius": 200, "log10_per_second": {"r²SCAN+rVV10": 7.2, "HSE06-D3(BJ)": 8.1, "rev-vdW-DF2": 7.8, "RPBE": null}, "spread_in_decades": 0.9}, {"celsius": 300, "log10_per_second": {"r²SCAN+rVV10": 8.2, "HSE06-D3(BJ)": 9.0, "rev-vdW-DF2": 8.7, "RPBE": null}, "spread_in_decades": 0.8}, {"celsius": 400, "log10_per_second": {"r²SCAN+rVV10": 9.0, "HSE06-D3(BJ)": 9.6, "rev-vdW-DF2": 9.4, "RPBE": null}, "spread_in_decades": 0.6}]}]}, "notes": ["Where two minima follow each other on the path, the saddle between them wasn't located. They can differ in conformation or in bonding.", "The first search's path had its top at -0.25 eV from the reactants apart in r²SCAN+rVV10, and a saddle at which none of the step's bonds was clearly changing. So the search was repeated from another seed. That gave a path whose saddles and end reach -0.22 eV, and whose last energy, with any further reactions, is -1.04 eV. It was less sound or not clearly better, so this record gives the first. The first's last energy is -0.84 eV.", "HSE06-D3(BJ)'s exact exchange is on VASP's coarser grid (PRECFOCK = Fast). "], "states": {"about": "All of these are r²SCAN+rVV10's, unless a key names another method. An atom's number is its place in the cell, and a bonded neighbour is any atom within about 1.3 times the sum of the covalent radii, which at a saddle can be a mere contact. Energies count from the surface before the step, with any arriving gas far away. An imaginary wavenumber is from DFT's curvature along a direction that the optimiser's model gave, so its size is roughly a lower limit. Stiff vibrations are the harmonic ones above 1300 cm⁻¹, of the atoms around the reacting bonds alone. A slab's gap and edges are those of the whole thin slab at its k-points, surface states and underside included, so they aren't the material's own. Those points omit Γ, so they can overstate even the slab's gap, and serve only to compare states. Where a molecule has no bound empty level, its LUMO is a state of its box. The dipole is the whole cell's, and is positive where its positive end is on top. Bader's charges are left out where their basins were doubtful, and on a slab with covalent bonds between like atoms, where their signs can mislead. Hirshfeld's are on another scale, and are usually several times smaller. ", "in_order": [{"state": "the surface before the step", "is": "a minimum", "lengths_Å": {"Si55–H79": 1.49}, "stiff_vibrations_per_cm": [2152, 2159], "bonded_neighbours_Å": {"Si55": "H79 1.49, Si47 2.35, Si42 2.36, Si54 2.41", "H79": "Si55 1.49"}, "hirshfeld_charges_e": {"Si55": 0.07, "H79": -0.07}, "gap_eV": {"r²SCAN+rVV10": 1.69, "HSE06-D3(BJ)": 2.12}, "band_edges_from_the_vacuum_eV": {"r²SCAN+rVV10": {"highest_filled": -5.26, "lowest_empty": -3.56}, "HSE06-D3(BJ)": {"highest_filled": -5.5, "lowest_empty": -3.38}}, "dipole_e_Å": 0.04}, {"state": "the arriving gas", "is": "a molecule of SnC₁₀H₂₇N₃", "lengths_Å": {"Sn81–N105": 2.03}, "bonded_neighbours_Å": {"Sn81": "N105 2.03, N96 2.04, N114 2.05, C83 2.19", "N105": "C104 1.45, C106 1.45, Sn81 2.03"}, "hirshfeld_charges_e": {"Sn81": 0.61, "N105": -0.21}, "homo_lumo_gap_eV": {"r²SCAN+rVV10": 4.03, "HSE06-D3(BJ)": 4.74}}, {"state": "the path's start", "is": "a minimum", "energy_eV": -0.68, "lengths_Å": {"H79–N105": 2.28, "Sn81–Si55": 5.0, "Si55–H79": 1.5, "Sn81–N105": 2.05}, "bonded_neighbours_Å": {"Si55": "H79 1.50, Si42 2.35, Si47 2.35, Si54 2.40", "H79": "Si55 1.50", "Sn81": "N114 2.04, N105 2.05, N96 2.05, C83 2.19", "N105": "C104 1.44, C106 1.45, Sn81 2.05"}, "hirshfeld_charges_e": {"Si55": 0.07, "H79": -0.06, "Sn81": 0.61, "N105": -0.19}, "gap_eV": {"r²SCAN+rVV10": 1.36, "HSE06-D3(BJ)": 2.12}, "dipole_e_Å": 0.24}, {"state": "saddle 1", "is": "a saddle", "energy_eV": -0.34, "lengths_Å": {"H79–N105": 1.32, "Sn81–Si55": 4.59, "Si55–H79": 1.81, "Sn81–N105": 2.13}, "angles_deg": {"Si55–H79–N105": 165, "Sn81–N105–H79": 113, "H79–Si55–Sn81": 17, "N105–Sn81–Si55": 35}, "imaginary_wavenumber_per_cm": 893, "bonded_neighbours_Å": {"Si55": "H79 1.81, Si42 2.36, Si47 2.37, Si54 2.41", "H79": "N105 1.32, Si55 1.81", "Sn81": "N114 2.03, N96 2.03, N105 2.13, C83 2.19", "N105": "H79 1.32, C104 1.47, C106 1.47, Sn81 2.13"}, "hirshfeld_charges_e": {"Si55": -0.04, "H79": 0.0, "Sn81": 0.62, "N105": -0.11}, "gap_eV": {"r²SCAN+rVV10": 1.62, "HSE06-D3(BJ)": 2.07}, "dipole_e_Å": 0.95}, {"state": "intermediate 1", "is": "a minimum", "energy_eV": -0.38, "lengths_Å": {"H79–N105": 1.12, "Sn81–Si55": 4.62, "Si55–H79": 2.08, "Sn81–N105": 2.17}}, {"state": "intermediate 2", "is": "a minimum", "energy_eV": -0.38, "lengths_Å": {"H79–N105": 1.11, "Sn81–Si55": 4.58, "Si55–H79": 2.11, "Sn81–N105": 2.17}}, {"state": "saddle 2", "is": "a saddle", "energy_eV": -0.25, "lengths_Å": {"H79–N105": 1.04, "Sn81–Si55": 3.94, "Si55–H79": 2.5, "Sn81–N105": 2.24}, "angles_deg": {"Si55–H79–N105": 148, "Sn81–N105–H79": 102, "H79–Si55–Sn81": 42, "N105–Sn81–Si55": 60}, "bonded_neighbours_Å": {"Si55": "Si42 2.39, Si47 2.40, Si54 2.43", "H79": "N105 1.04", "Sn81": "N114 2.04, N96 2.05, N105 2.24, C83 2.22", "N105": "H79 1.04, C104 1.48, C106 1.48, Sn81 2.24"}, "hirshfeld_charges_e": {"Si55": -0.1, "H79": 0.07, "Sn81": 0.6, "N105": -0.07}, "gap_eV": {"r²SCAN+rVV10": 1.66, "HSE06-D3(BJ)": 2.06}, "dipole_e_Å": 1.05}, {"state": "the path's end", "is": "a minimum", "energy_eV": -0.48, "lengths_Å": {"H79–N105": 1.02, "Sn81–Si55": 2.94, "Si55–H79": 3.2, "Sn81–N105": 2.53}, "bonded_neighbours_Å": {"Si55": "Si47 2.41, Si54 2.43, Si42 2.44, Sn81 2.94", "H79": "N105 1.02", "Sn81": "N96 2.08, N114 2.09, N105 2.53, C83 2.22, Si55 2.94", "N105": "H79 1.02, C104 1.47, C106 1.47, Sn81 2.53"}, "hirshfeld_charges_e": {"Si55": -0.01, "H79": 0.1, "Sn81": 0.51, "N105": -0.1}, "gap_eV": {"r²SCAN+rVV10": 1.14, "HSE06-D3(BJ)": 1.88}, "dipole_e_Å": 0.3}, {"state": "the surface after the step", "is": "a minimum", "lengths_Å": {"Sn81–Si55": 2.69}, "stiff_vibrations_per_cm": [2172], "bonded_neighbours_Å": {"Si55": "Si47 2.37, Si42 2.39, Si54 2.43, Sn81 2.69", "Sn81": "N114 2.05, N96 2.06, C83 2.20, Si55 2.69"}, "hirshfeld_charges_e": {"Si55": -0.01, "Sn81": 0.48}, "gap_eV": {"r²SCAN+rVV10": 1.46, "HSE06-D3(BJ)": 2.12}, "band_edges_from_the_vacuum_eV": {"r²SCAN+rVV10": {"highest_filled": -4.8, "lowest_empty": -3.34}, "HSE06-D3(BJ)": {"highest_filled": -5.33, "lowest_empty": -3.21}}, "dipole_e_Å": 0.19}, {"state": "the leaving gas", "is": "a molecule of C₂H₇N", "lengths_Å": {"H79–N105": 1.01}, "bonded_neighbours_Å": {"H79": "N105 1.01", "N105": "H79 1.01, C106 1.45, C104 1.45"}, "hirshfeld_charges_e": {"H79": 0.1, "N105": -0.17}, "homo_lumo_gap_eV": {"r²SCAN+rVV10": 5.13, "HSE06-D3(BJ)": 5.61}}]}, "structures": {"about": "Positions in Å of the reacting groups and the atoms that hold them, with the vacuum along +z. The slab is periodic in its plane, so two bonded atoms may be printed a cell apart. The minima and saddles are r²SCAN+rVV10's.", "the path's start": "Si42 6.88 9.43 13.72; Si47 9.59 12.15 13.72; Si54 10.37 8.66 14.92; Si55 8.67 10.35 14.94; H79 8.31 10.70 16.35; Sn81 8.08 10.74 19.89; C82 8.33 8.08 18.54; C83 7.79 8.57 19.88; C84 8.64 8.03 21.02; C85 6.34 8.13 20.05; H86 9.38 8.36 18.39; H87 8.28 6.98 18.50; H88 7.76 8.47 17.69; H89 8.29 8.37 22.00; H90 8.61 6.93 21.02; H91 9.69 8.32 20.92; H92 6.29 7.03 20.04; H93 5.70 8.48 19.23; H94 5.90 8.47 20.99; C95 6.47 11.22 22.42; N96 7.60 11.68 21.65; C97 7.69 13.13 21.62; H98 6.55 11.59 23.46; H99 6.45 10.13 22.47; H100 5.49 11.57 22.04; H101 8.56 13.44 21.03; H102 7.81 13.52 22.64; H103 6.79 13.61 21.19; C104 6.04 11.26 17.67; N105 7.34 11.62 18.19; C106 7.74 12.96 17.84; H107 5.78 10.23 17.94; H108 6.04 11.32 16.56; H109 5.23 11.93 18.01; H110 7.84 13.05 16.74; H111 8.71 13.19 18.28; H112 7.02 13.73 18.16; C113 10.87 11.34 20.92; N114 10.03 11.32 19.74; C115 10.78 11.06 18.53; H116 10.26 11.50 21.81; H117 11.60 12.17 20.85; H118 11.44 10.41 21.05; H119 11.32 10.10 18.55; H120 10.12 11.07 17.66; H121 11.54 11.84 18.37", "saddle 1": "Si42 6.92 9.46 13.73; Si47 9.57 12.11 13.74; Si54 10.34 8.69 14.93; Si55 8.63 10.39 15.07; H79 8.09 10.89 16.73; Sn81 8.13 10.65 19.63; C82 8.49 7.90 18.50; C83 7.79 8.48 19.73; C84 8.48 8.02 21.01; C85 6.32 8.07 19.74; H86 9.55 8.16 18.47; H87 8.42 6.81 18.52; H88 8.04 8.24 17.56; H89 8.01 8.43 21.91; H90 8.42 6.92 21.08; H91 9.54 8.29 21.02; H92 6.26 6.98 19.81; H93 5.80 8.35 18.82; H94 5.77 8.48 20.59; C95 6.18 11.37 21.86; N96 7.41 11.74 21.19; C97 7.64 13.17 21.20; H98 6.21 11.71 22.91; H99 6.05 10.28 21.87; H100 5.28 11.81 21.41; H101 8.56 13.41 20.66; H102 7.75 13.53 22.23; H103 6.82 13.74 20.74; C104 6.08 11.19 17.45; N105 7.49 11.45 17.76; C106 7.83 12.87 17.58; H107 5.87 10.12 17.58; H108 5.88 11.45 16.41; H109 5.41 11.77 18.08; H110 7.75 13.12 16.51; H111 8.86 13.06 17.90; H112 7.15 13.52 18.13; C113 10.80 11.35 20.82; N114 10.06 11.28 19.58; C115 10.90 10.97 18.44; H116 10.14 11.57 21.66; H117 11.55 12.16 20.77; H118 11.35 10.42 21.05; H119 11.43 10.01 18.55; H120 10.31 10.92 17.52; H121 11.66 11.75 18.31", "saddle 2": "Si42 6.94 9.47 13.78; Si47 9.54 12.08 13.81; Si54 10.32 8.70 14.96; Si55 8.60 10.39 15.24; H79 7.30 11.61 17.00; Sn81 8.45 10.59 19.17; C82 8.40 7.67 18.30; C83 7.71 8.51 19.37; C84 8.16 8.07 20.76; C85 6.20 8.43 19.21; H86 9.49 7.72 18.38; H87 8.09 6.63 18.42; H88 8.13 7.99 17.29; H89 7.71 8.66 21.56; H90 7.85 7.02 20.90; H91 9.24 8.11 20.87; H92 5.89 7.37 19.29; H93 5.87 8.77 18.23; H94 5.66 8.98 19.99; C95 6.87 11.23 21.77; N96 8.00 11.53 20.93; C97 8.71 12.71 21.37; H98 7.18 10.99 22.80; H99 6.30 10.39 21.39; H100 6.18 12.09 21.85; H101 9.56 12.92 20.73; H102 9.09 12.59 22.40; H103 8.05 13.61 21.39; C104 5.92 12.16 18.49; N105 7.28 12.06 17.94; C106 7.97 13.36 17.84; H107 5.43 11.19 18.45; H108 5.33 12.89 17.92; H109 5.99 12.49 19.53; H110 7.37 14.06 17.24; H111 8.94 13.22 17.36; H112 8.11 13.77 18.84; C113 11.14 10.65 20.38; N114 10.43 11.07 19.19; C115 11.28 10.98 18.02; H116 10.49 10.67 21.26; H117 11.98 11.34 20.57; H118 11.57 9.63 20.29; H119 11.74 9.99 17.90; H120 10.71 11.19 17.11; H121 12.09 11.72 18.09", "the path's end": "Si42 6.93 9.48 13.86; Si47 9.58 12.09 13.84; Si54 10.38 8.61 14.97; Si55 8.72 10.35 15.27; H79 6.43 12.10 16.66; Sn81 8.57 10.66 18.20; C82 7.79 7.79 18.01; C83 7.33 8.95 18.89; C84 7.60 8.59 20.34; C85 5.85 9.24 18.69; H86 8.84 7.54 18.21; H87 7.18 6.90 18.21; H88 7.70 8.01 16.95; H89 7.37 9.39 21.04; H90 6.96 7.73 20.61; H91 8.63 8.28 20.50; H92 5.26 8.32 18.83; H93 5.61 9.62 17.69; H94 5.48 9.96 19.43; C95 7.93 12.03 20.98; N96 8.76 11.98 19.80; C97 9.93 12.80 19.93; H98 8.46 11.63 21.87; H99 7.02 11.45 20.85; H100 7.63 13.06 21.23; H101 10.59 12.69 19.06; H102 10.52 12.55 20.83; H103 9.68 13.88 20.01; C104 5.86 12.78 18.51; N105 6.88 12.42 17.52; C106 7.72 13.58 17.21; H107 5.17 11.95 18.66; H108 5.29 13.66 18.19; H109 6.36 13.03 19.44; H110 7.12 14.44 16.91; H111 8.42 13.34 16.41; H112 8.29 13.84 18.11; C113 10.97 9.79 19.84; N114 10.52 9.96 18.47; C115 11.61 10.36 17.64; H116 10.14 9.76 20.54; H117 11.65 10.60 20.16; H118 11.54 8.84 19.93; H119 12.37 9.56 17.54; H120 11.26 10.60 16.63; H121 12.15 11.25 18.02"}, "notes_on_the_results": {"doubts": ["The products apart lie below the path's end, so the surface or the molecule has rearranged, and the desorption energy is no plain binding energy.", "At saddle 2 none of the step's own bonds is clearly forming or breaking: each is either well beyond a bond's length or little changed by the unstable mode, in which H79 moves most. So it's either a very loose saddle or that of another motion on the way, such as a group's turning. Values that rest on it are this path's, and a better path may lie lower."]}, "run_times": ["search for the step's paths with the learned potential PET-MAD and D3(BJ), 2 runs (121 atoms): 5,238 to 8,703 s each on 16 vCPUs (AMD EPYC, Intel Xeon).", "first guesses at the step's saddles with the learned potential PET-MAD and D3(BJ), 2 runs (121 atoms): 469 to 730 s each on 16 vCPUs (AMD EPYC, Intel Xeon).", "searches for saddles and their ends with a learned potential, and not DFT, 6 runs (121 atoms): 8 to 224 s each on one shared H100.", "relaxations with a learned potential, and not DFT, 3 runs (111 to 121 atoms): 15 to 22 s each on one shared H100.", "checks of the proposed structures with the learned potential PET-MAD and D3(BJ), 3 runs (121 atoms): 55 to 408 s each on 8 vCPUs (AMD EPYC, Intel Xeon).", "search for the lowest product with the learned potential PET-MAD and D3(BJ) (121 atoms): 410 s on 16 vCPUs (AMD EPYC).", "single points of a molecule or a capped cluster in HSE06-D3(BJ), ωB97M-V, r²SCAN+rVV10, in a triple-zeta basis, in PySCF, 2 runs (10 to 14 atoms): 35 to 55 s each on 8 vCPUs (AMD EPYC).", "single points of a molecule or a capped cluster in HSE06-D3(BJ), ωB97M-V, r²SCAN+rVV10, in a triple-zeta basis, in PySCF (41 atoms): 428 s on 16 vCPUs (AMD EPYC)."]}